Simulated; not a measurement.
{"title": "The residual resistivity of W (bcc) with O between the sites, 6.0 for each 100 of all its sites", "composition, at.%": {"W": 94.3, "O": 5.7}, "the perfect crystal": "W (bcc), Im-3m (229)", "series": ["The residual resistivity of W (bcc) with O between the sites", "The residual resistivity of W (bcc) with defects, about 6 for each 100 of all the crystal's sites", "The residual resistivity of conductors with O between the sites, about 6 for each 100 of all the crystal's sites"], "method": "The Kubo–Greenwood formula, summed by our own script on the levels and velocities of plane-wave PAW DFT in VASP 6.6.1, in r²SCAN, PBEsol and LDA, all on structures that PBEsol relaxed at 520 eV on 2×2×2 k-points. Each method has one self-consistent run on each cell, on 8 other inequivalent k-points, at 400 eV, with a Gaussian smearing of 0.1 eV and the PBE PAW datasets O and W. The runs have no spin, and no moments were tried. A periodic cell conducts perfectly by itself, so each one's conductivity, as a mean over directions, was summed with an added scattering rate η of 0.1 to 0.5 eV (a Lorentzian's half width), and fitted to 1/(ρ + aη) + cη. The result is the cells' mean ρ, and the extrapolation is our own. The atoms are at rest, so it leaves out phonons, as well as grain boundaries, surfaces, spin–orbit coupling and localisation beyond the cell.", "structures found by": "Three supercells of different shapes each had 200 W sites. In each, 12 O atoms were put at random, but at least 2.45 Å apart, on images of one place. That place is the lowest that the learned potential PET-MAD found for a lone one, by relaxing it from 3 holes and points between neighbours. Each cell was shaken and relaxed on PET-MAD, and PBEsol then relaxed its atoms and its cell. The disorder is frozen in, and wasn't annealed. We didn't calculate whether the crystal would hold so much, or would hold it in this form, so a real film may instead have other defects, clusters or a second phase.", "our tests": "We compared about 680 of our results with about 3 defects for each 100 sites, in PBEsol, with the dilute limit by another method and program, which they needn't match exactly. In hosts with ample carriers, about 530 defects with no spin gave a median of 0.99 times that limit, with four fifths between 0.78 and 1.22 times, and all between 0.3 and 2.5. Another 70 weak scatterers, whose limit is under 5 µΩ·cm, gave 0.8 to 2.3 times, and 34 that were run with spin 0.2 to 1.9. In semimetals and other hosts with few carriers, 46 gave 0.1 to 3.3 times. That leaves out the cases that we call unresolved and ten whose guests lay in another place, and no larger amount was compared. The functionals share these errors, so their spread is no bound on them.", "lab check": "This method narrowly passed its lab check on crystals. r²SCAN (or PBEsol, for three with moments) was off by a factor of 1.32 on average, where our limit for passing is 1.35, against the measured residual resistivities of 21 crystals with 2 to 26% of vacancies or solutes. It gave 0.6 to 1.3 times the measured value, but 3.5 times for one nitride whose perfect crystal is unstable. It put in the right order all ten pairs that differ only in amount, and whose measured values differ by over 20%. None had interstitials or exchanged atoms, and none was of NiAl, TiN, Ru, Mo, Rh or Ir.", "doubts": ["Spin–orbit coupling, which these values lack, raised the resistivity of a lone defect of their sort by 22% in our other runs."], "results": {"r²SCAN": {"the residual resistivity, in µΩ·cm": 54.2, "the same from each cell alone, µΩ·cm": [51.6, 55.4, 55.7], "the same from η of 0.2 to 0.6 eV, µΩ·cm": 56.1, "the same for the perfect crystal, which should give zero, µΩ·cm": 0.1, "states at the Fermi level, per eV and atom": 0.42, "the perfect crystal's states there": 0.4}, "PBEsol": {"the residual resistivity, in µΩ·cm": 49.6, "the same from each cell alone, µΩ·cm": [48.7, 50.4, 49.7], "the same from η of 0.2 to 0.6 eV, µΩ·cm": 51.4, "the same for the perfect crystal, which should give zero, µΩ·cm": 0.1, "states at the Fermi level, per eV and atom": 0.47, "the perfect crystal's states there": 0.44}, "LDA": {"the residual resistivity, in µΩ·cm": 46.8, "the same from each cell alone, µΩ·cm": [46.4, 48.0, 46.1], "the same from η of 0.2 to 0.6 eV, µΩ·cm": 48.7, "the same for the perfect crystal, which should give zero, µΩ·cm": 0.1, "states at the Fermi level, per eV and atom": 0.49, "the perfect crystal's states there": 0.45}}, "the methods' range, as % of their mean": 15, "the resistivity over the number of defects for each 100 of all the sites, µΩ·cm": {"r²SCAN": 9.0, "PBEsol": 8.3, "LDA": 7.8}, "each element's rough share of the states at the Fermi level within the atoms' spheres, in r²SCAN, %": {"W": 99, "O": 1}, "the relaxed cells, in PBEsol": {"density, g/cm³": 19.1, "the perfect crystal's density, g/cm³": 19.7, "swelling over the perfect crystal with as many sites, % by volume (unsure by 0.5 points or more)": 3.5, "a guest's mean number of host atoms within 1.25 times its distance from the second nearest": {"W": 4.1}, "the largest principal strain of any cell against the perfect crystal, at equal volumes, % (unsure by up to 2 points)": 0.7, "rms move of the atoms from their sites, Å": 0.12, "shortest and typical distance from an atom of the first element to the nearest of the second, Å": {"O–O": [2.25, 3.69], "O–W": [1.93, 1.96], "W–W": [2.47, 2.66]}}, "the first cell": {"vectors, Å": [[-3.189, -6.341, -12.741], [3.189, -12.679, 6.369], [-14.339, -1.583, 4.774]], "atoms, Å": [["O", -3.19, -13.71, -1.51], ["O", -15.97, -11.9, -4.82], ["O", -1.55, -9.49, 0.9], ["O", -2.15, -8.07, -9.57], ["O", -7.97, -19.01, -2.5], ["O", -6.37, -7.27, 1.54], ["O", -9.56, -8.7, -1.59], ["O", -11.13, -14.96, 6.38], ["O", -3.18, -14.24, 0.7], ["O", -3.81, -9.51, -4.75], ["O", -10.76, -7.97, 6.39], ["O", -4.78, -13.34, -6.39], ["W", -9.76, -19.0, -3.26], ["W", -7.98, -17.42, -4.85], ["W", -6.4, -15.89, -6.36], ["W", -6.18, -19.03, -3.27], ["W", -4.75, -17.43, -4.81], ["W", -3.18, -15.88, -6.36], ["W", -1.6, -14.29, -7.9], ["W", -1.59, -17.43, -4.78], ["W", -14.32, -14.33, -4.44], ["W", -12.72, -12.65, -6.37], ["W", -14.32, -17.44, -1.56], ["W", -12.73, -15.86, -3.15], ["W", -11.13, -14.27, -4.75], ["W", -9.62, -12.69, -6.37], ["W", -8.01, -11.06, -7.96], ["W", -6.44, -9.51, -9.57], ["W", -4.85, -7.91, -11.19], ["W", -12.73, -19.03, -0.01], ["W", -11.13, -17.43, -1.58], ["W", -9.57, -15.86, -3.19], ["W", -8.0, -14.28, -4.78], ["W", -6.62, -12.68, -6.37], ["W", -4.8, -11.07, -7.96], ["W", -3.49, -9.58, -9.59], ["W", -7.99, -17.3, -1.53], ["W", -6.43, -15.89, -3.2], ["W", -4.78, -14.33, -4.64], ["W", -2.95, -12.65, -6.29], ["W", -1.5, -11.1, -7.75], ["W", -4.8, -17.45, -1.61], ["W", -3.18, -15.93, -3.2], ["W", -1.57, -14.3, -4.74], ["W", 0.06, -15.89, -3.2], ["W", -15.86, -9.45, -6.65], ["W", -14.31, -7.91, -8.01], ["W", -14.13, -11.07, -4.76], ["W", -12.74, -9.51, -6.37], ["W", -11.15, -8.07, -7.92], ["W", -14.26, -14.28, -1.47], ["W", -12.71, -12.67, -3.15], ["W", -11.12, -11.11, -4.8], ["W", -9.57, -9.52, -6.39], ["W", -7.98, -7.92, -7.97], ["W", -6.35, -6.35, -9.57], ["W", -12.71, -15.87, 0.01], ["W", -11.14, -14.28, -1.58], ["W", -9.57, -12.69, -3.18], ["W", -8.01, -11.09, -4.8], ["W", -6.45, -9.5, -6.39], ["W", -4.85, -7.91, -7.95], ["W", -3.18, -6.3, -9.56], ["W", -11.14, -17.43, 1.58], ["W", -9.57, -15.83, 0.02], ["W", -8.04, -14.25, -1.59], ["W", -6.45, -12.7, -3.18], ["W", -4.93, -11.15, -4.74], ["W", -3.17, -9.48, -6.59], ["W", -15.82, -9.43, -2.96], ["W", -7.96, -17.43, 1.59], ["W", -6.4, -15.85, 0.02], ["W", -5.05, -14.32, -1.64], ["W", -3.18, -12.63, -3.23], ["W", -1.49, -11.08, -4.7], ["W", -3.17, -16.08, -0.05], ["W", -1.32, -14.33, -1.65], ["W", 0.05, -12.69, -3.17], ["W", 0.02, -15.9, -0.02], ["W", -14.27, -7.88, -4.79], ["W", -12.77, -6.34, -6.33], ["W", -14.3, -11.08, -1.54], ["W", -12.71, -9.5, -3.18], ["W", -11.15, -7.91, -4.78], ["W", -9.55, -6.34, -6.34], ["W", -12.71, -12.68, 0.01], ["W", -11.16, -11.14, -1.6], ["W", -9.56, -9.55, -3.36], ["W", -7.98, -7.91, -4.78], ["W", -6.4, -6.36, -6.39], ["W", -4.76, -4.79, -7.99], ["W", -12.67, -15.86, 3.18], ["W", -11.14, -14.27, 1.56], ["W", -9.56, -12.69, 0.0], ["W", -7.97, -11.14, -1.6], ["W", -6.43, -9.5, -3.2], ["W", -4.84, -7.8, -4.79], ["W", -3.18, -6.34, -6.36], ["W", -9.53, -15.85, 3.17], ["W", -7.99, -14.25, 1.6], ["W", -6.4, -12.68, 0.01], ["W", -4.85, -11.04, -1.61], ["W", -3.1, -9.49, -2.95], ["W", -1.52, -7.9, -4.72], ["W", -6.39, -15.83, 3.19], ["W", -4.93, -14.25, 1.64], ["W", -3.21, -12.4, 0.01], ["W", -1.5, -11.06, -1.59], ["W", -14.31, -11.07, 1.6], ["W", -1.44, -14.3, 1.66], ["W", 0.05, -12.67, 0.0], ["W", 1.48, -14.33, 1.58], ["W", -15.91, -6.35, -3.2], ["W", -14.33, -7.89, -1.55], ["W", -12.76, -6.31, -3.21], ["W", -12.72, -9.51, 0.0], ["W", -11.32, -7.84, -1.61], ["W", -9.56, -6.28, -3.22], ["W", -7.97, -4.74, -4.78], ["W", -12.71, -12.67, 3.15], ["W", -11.15, -11.12, 1.6], ["W", -9.58, -9.6, 0.15], ["W", -7.78, -7.85, -1.6], ["W", -6.37, -6.29, -3.22], ["W", -4.78, -4.74, -4.78], ["W", -11.12, -14.22, 4.57], ["W", -9.54, -12.67, 3.17], ["W", -7.96, -11.11, 1.61], ["W", -6.41, -9.56, -0.01], ["W", -4.76, -7.89, -1.61], ["W", -3.18, -6.33, -3.19], ["W", -1.59, -4.75, -4.78], ["W", -9.39, -15.9, 6.33], ["W", -7.96, -14.25, 4.76], ["W", -6.39, -12.68, 3.2], ["W", -4.82, -11.07, 1.63], ["W", -3.31, -9.47, -0.01], ["W", -1.55, -7.88, -1.59], ["W", -4.78, -14.25, 4.77], ["W", -3.19, -12.68, 3.25], ["W", -1.55, -11.28, 1.68], ["W", 0.2, -9.49, -0.01], ["W", -1.59, -14.26, 4.78], ["W", 0.05, -12.7, 3.24], ["W", -12.73, -12.64, 6.38], ["W", -14.33, -4.78, -1.63], ["W", -14.35, -7.91, 1.56], ["W", -12.76, -6.3, -0.02], ["W", -11.12, -4.75, -1.62], ["W", -12.73, -9.5, 3.12], ["W", -11.2, -7.89, 1.51], ["W", -9.55, -6.26, -0.01], ["W", -7.98, -4.71, -1.63], ["W", -6.37, -3.17, -3.15], ["W", -11.12, -11.09, 4.78], ["W", -9.58, -9.54, 3.2], ["W", -8.19, -7.97, 1.58], ["W", -6.35, -6.22, -0.14], ["W", -4.77, -4.72, -1.62], ["W", -3.18, -3.19, -3.16], ["W", -11.14, -14.18, 8.17], ["W", -9.53, -12.62, 6.37], ["W", -7.95, -11.09, 4.77], ["W", -6.39, -9.55, 3.22], ["W", -4.55, -7.94, 1.65], ["W", -3.2, -6.31, -0.03], ["W", -1.59, -4.74, -1.61], ["W", -7.98, -14.25, 7.92], ["W", -6.36, -12.67, 6.35], ["W", -4.78, -11.1, 4.77], ["W", -3.18, -9.54, 3.24], ["W", -1.54, -7.68, 1.65], ["W", 0.01, -6.32, -0.06], ["W", -3.18, -12.68, 6.36], ["W", -1.58, -11.1, 4.79], ["W", 0.07, -9.53, 3.22], ["W", 0.0, -12.67, 6.36], ["W", 1.59, -11.06, 4.82], ["W", -14.34, -4.77, 1.6], ["W", -12.76, -6.31, 3.07], ["W", -11.12, -4.74, 1.56], ["W", -9.53, -3.14, -0.03], ["W", -12.76, -9.49, 6.39], ["W", -11.19, -7.9, 4.48], ["W", -9.55, -6.32, 3.16], ["W", -7.98, -4.7, 1.58], ["W", -6.37, -3.14, -0.01], ["W", -11.14, -11.08, 7.98], ["W", -9.49, -9.54, 6.36], ["W", -7.95, -7.93, 4.74], ["W", -6.37, -6.28, 3.29], ["W", -4.77, -4.69, 1.59], ["W", -3.19, -3.16, -0.02], ["W", -1.59, -1.58, -1.6], ["W", -9.57, -12.64, 9.58], ["W", -7.98, -11.09, 7.93], ["W", -6.38, -9.51, 6.37], ["W", -4.79, -7.95, 4.77], ["W", -3.21, -6.3, 3.21], ["W", -1.64, -4.74, 1.54], ["W", -0.01, -3.16, -0.03], ["W", -1.57, -7.99, 4.63], ["W", 0.02, -6.34, 3.22], ["W", -12.73, -3.16, 3.11], ["W", -12.81, -6.3, 6.09], ["W", -11.13, -4.74, 4.71], ["W", -9.55, -3.15, 3.15], ["W", -7.96, -1.59, 1.52], ["W", -7.97, -4.76, 4.78], ["W", -6.38, -3.15, 3.15], ["W", -4.76, -1.58, 1.56], ["W", -3.19, -6.33, -12.71]]}, "run_times": ["relaxations with the learned potential PET-MAD, and not DFT, 5 runs (55 to 212 atoms): 19 to 523 s each on 4 vCPUs (AMD EPYC, Intel Xeon).", "PBEsol relaxation, in VASP, 10 runs (200 to 212 atoms): 912 to 10,517 s each on 32 vCPUs (AMD EPYC, Intel Xeon).", "r²SCAN single point with optical matrix elements, in VASP, 6 runs (200 to 212 atoms): 1,446 to 5,062 s each on 32 vCPUs (AMD EPYC).", "PBEsol single point with optical matrix elements, in VASP, 6 runs (200 to 212 atoms): 1,070 to 3,318 s each on 32 vCPUs (AMD EPYC, Intel Xeon).", "LDA single point with optical matrix elements, in VASP, 6 runs (200 to 212 atoms): 814 to 3,453 s each on 32 vCPUs (AMD EPYC, Intel Xeon)."]}